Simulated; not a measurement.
{"formula": "SrPt3Sn2", "space_group": "P6/mmm", "property": "plasma frequency and Fermi velocity", "method": {"name": "r²SCAN", "program": "The DFT code and BoltzTraP2 26.3.1", "known_error": "In our tests on 28 metals, its plasma frequencies missed the measured ones by 13% in the median and were mostly too high, most of all in the magnets Fe and FeSn, at 1.7 and 2.6 times the measured."}, "notes": ["BoltzTraP2 interpolated the bands from 360 irreducible k-points. The sums over the Fermi surface are at 300 K, without spin–orbit coupling. The plasma frequency is Drude's, unscreened. All electrons are taken to have one mean free path λ, which isn't calculated. Correlations that make electrons heavier are left out."], "values": {"plasma_frequency_eV": 5.04, "rms_fermi_velocity_1e5_m_per_s": 4.87, "resistivity_times_mean_free_path_1e-16_ohm_m2": 12.1, "lowest_plasma_frequency_eV": 3.77, "highest_plasma_frequency_eV": 6.91, "resistivity_times_mean_free_path_along_best_axis_1e-16_ohm_m2": 7.32, "resistivity_times_mean_free_path_along_worst_axis_1e-16_ohm_m2": 18.0}, "structure": {"cell": {"a": 5.927, "c": 4.199}, "sites": [["Sr", "1a", 0, 0, 0], ["Pt", "3g", 0.5, 0, 0.5], ["Sn", "2c", "1/3", "2/3", 0]], "relaxed_in": "r²SCAN", "starting_structure": "a calculated one from the Alexandria database"}, "ground_state": {"method": "r²SCAN", "program": "dft", "energy_above_hull_meV_per_atom": 125, "magnetic_order": "none"}, "notes_on_the_results": {"notes": ["The plasma frequency is 3.77 eV in the ab plane and 6.91 along c, with a root mean square of 5.04. On their own k-mesh, these sums have 0.87 states per eV and atom at the Fermi level.", "The resistivity times λ is 18.0 × 10⁻¹⁶ Ω m² in the ab plane and 7.32 along c, with a harmonic mean of 12.1."]}, "run_times": {"this_property": ["r²SCAN single point with band energies, 2 runs (6 atoms, 490 k-points): 16 s (bands at 144 k-points) and 18 s (bands at 60 k-points) on 4 vCPUs (Intel Xeon).", "r²SCAN single point with band energies, 3 runs (6 atoms, 490 k-points): from 14 s to 21 s (both of those: bands at 320 k-points) on 16 vCPUs (Intel Xeon), summing to 51 s.", "BoltzTraP2, band interpolation and Boltzmann transport, 3 runs (6 atoms, 4 bands): from 11 s (60 irreducible k-points) to 11 s (360 irreducible k-points) on 4 vCPUs (Intel Xeon), summing to 33 s.", "Together these used 18 vCPU-minutes."]}}